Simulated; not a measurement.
{"material": "amorphous SiO₂/largely crystalline HfO₂ with an oxide layer of 75% Ta and 25% Al", "family": "dipole layers between amorphous silica and largely crystalline hafnia", "design": {"dopant": "Al", "codopant": "Ta", "share": 75}, "added_cations_1e14_per_cm2": {"Al": 1.81, "Ta": 5.44}, "method": "Learned potentials made this structure. NEP89 quenched the two films, and PET-MAD relaxed them, and then, with every mass set to 25 u, melted the middle of the stack at 5000 K, held it at 3200 K for 4.5 ps, cooled it to 1400 K in 9 ps and then to 100 K, and relaxed it. r²SCAN at 500 eV (PAW, Γ point, dipole correction) then relaxed it for up to 12 steps, towards 0.12 eV/Å. Atoms tagged 0 stayed where the potentials put them, and those tagged 2 moved as one body. The undoped stacks' and crystalline oxides' values were calculated beforehand in the DFT code, with the same PAW files. A threshold shift is the vacuum step of a blank, which is the same stack with a layer of HfO₂, less this stack's.", "check_against_measurements": "This method missed its check: for six elements, differences between mean shifts were 0.32 V off, where 0.25 was allowed and predicting no change gives 0.44. That supports a large change's direction, and not its size. The other quantities are unchecked. Measured with Al alone, in other stacks: +40 mV for each 10¹⁴/cm² (Suarez-Segovia et al., IEEE Electron Device Letters), and +0.12 V for 0.56 nm of its oxide (Zheng et al., IEEE Transactions on Electron Devices, 2022).", "limits": "There is no silicon channel, gate metal or fixed charge, and the layer was put at the interface by hand. The potentials have no explicit long-range electrostatics. PET-MAD's energies favour large dipoles more than r²SCAN's do, so it probably exaggerates differences between layers. The slab's free faces can set its gap. The melt's height is fixed by an assumed volume for each oxide, which the added thickness mostly repeats.", "note": "This is one small glass. Its step scatters from glass to glass by 0.6 to 1.2 V, depending on the layer, so only the mean of many is a prediction. A state's shares are as the DFT code divides it among the atoms, and another division would give other shares.", "zero_of_the_shifts": "The blank only adds HfO₂ to HfO₂, which should shift nothing, yet its vacuum step lies 0.26 ± 0.05 V from that of the stack with no layer, for an unknown cause. So the zero of these shifts is unsure by about that much, and those from the blank were mostly more negative than the measured ones.", "threshold_shift_of_all_cells_V": {"mean": 0.017, "standard_error": 0.079, "cells": 126, "mean_from_the_stack_with_no_layer": 0.278}, "r2SCAN": {"vacuum_step_hafnia_less_silica_eV": -1.202, "slab_gap_eV": 3.825, "highest_filled_state_shares": {"O": 0.95, "Si": 0.0, "Hf": 0.05, "Ta": 0.0, "Al": 0.0}, "lowest_empty_state_shares": {"O": 0.34, "Si": 0.01, "Hf": 0.04, "Ta": 0.61, "Al": 0.0}, "threshold_shift_V": 0.406, "largest_force_left_eV_per_angstrom": 0.386, "dopants": {"Al": {"effective_coordination_number": 4.02, "oxygen_bond_angstrom": 1.791, "share_of_its_oxygens_on_Si": 0.56, "share_of_its_oxygens_on_Hf": 0.22}, "Ta": {"effective_coordination_number": 4.56, "oxygen_bond_angstrom": 1.907, "share_of_its_oxygens_on_Si": 0.29, "share_of_its_oxygens_on_Hf": 0.46}}, "Si_O_Si_bridges": 44, "oxygens_on_one_Si": 9, "O_O_bonds": 0}, "structure_from_the_learned_potentials": {"cell_angstrom": [10.5, 10.5, 29.0], "elements": "O Si O O Si O O O Si O O O Si Si O O Si O O Si Si Si O O O O O O O Si Si O O Si O Si Si O Si O O O O O O O Si O O Si O Si O Si O Si O O O Si O O O Si O O Si Si O O O O O O Hf O O Hf O Hf O Hf O O Hf O O O O O O Hf O O Hf Hf O O Hf O Hf O O O O O O Hf Hf Hf O Hf O Hf Hf O Hf O O O O Hf O O O Hf Hf O O Hf O O O Hf O O Hf O O O Hf O O O Ta O Ta O Al O O O O O O O Ta O Al O Ta O O Ta O O O O Ta O", "tags": "11101001111001111000000001101101110011010000100011111010011010010000101122212222121121212211212111112211211111222112112211221221122212111222122111111111111111111111111111", "positions_angstrom": [[0.699, 9.075, 11.534], [9.846, 9.905, 11.722], [6.019, 6.194, 8.938], [5.727, 4.44, 7.164], [4.242, 7.282, 11.792], [9.86, 3.636, 5.764], [4.069, 10.345, 7.503], [7.836, 7.588, 10.469], [0.714, 2.033, 11.637], [6.828, 3.721, 9.449], [3.293, 5.831, 16.122], [3.89, 1.062, 5.16], [5.192, 7.603, 5.948], [6.286, 0.906, 12.179], [0.961, 4.865, 9.85], [3.285, 5.679, 8.834], [1.722, 6.046, 9.042], [2.062, 2.992, 5.513], [9.553, 6.292, 5.922], [6.739, 4.906, 8.322], [4.602, 10.347, 5.958], [10.162, 10.208, 6.39], [0.714, 2.523, 7.701], [4.682, 3.587, 5.076], [3.867, 2.398, 7.419], [8.313, 6.757, 13.19], [2.263, 1.86, 12.078], [0.279, 1.008, 5.593], [8.723, 2.023, 8.918], [8.464, 8.619, 9.291], [3.622, 2.554, 5.799], [1.663, 7.387, 9.943], [4.555, 3.142, 11.451], [8.0, 6.393, 11.578], [6.201, 0.14, 6.125], [4.479, 6.776, 8.792], [1.464, 7.681, 11.536], [0.649, 1.68, 10.067], [4.22, 1.172, 8.445], [3.384, 1.285, 9.794], [7.399, 4.626, 5.188], [4.439, 8.884, 5.25], [8.222, 4.952, 7.635], [5.248, 6.187, 5.154], [5.85, 1.393, 8.758], [1.017, 6.368, 7.63], [5.783, 4.693, 5.572], [9.318, 7.638, 8.258], [0.795, 6.288, 12.104], [0.183, 5.013, 11.274], [5.326, 7.734, 12.949], [3.688, 1.807, 11.313], [6.592, 9.973, 12.838], [8.778, 4.847, 6.089], [4.031, 5.712, 11.945], [7.301, 9.563, 6.628], [8.658, 9.953, 5.849], [0.251, 3.553, 11.986], [2.871, 8.024, 12.266], [10.303, 7.266, 7.014], [7.161, 1.418, 10.933], [10.142, 0.188, 7.944], [4.367, 7.405, 7.319], [7.16, 2.112, 9.45], [7.586, 9.566, 8.231], [0.325, 8.695, 6.36], [10.347, 1.604, 8.712], [0.586, 2.57, 6.085], [9.138, 5.402, 11.005], [6.732, 8.081, 6.226], [9.116, 9.76, 10.267], [4.467, 7.668, 10.19], [8.737, 9.479, 21.909], [5.238, 6.757, 22.108], [1.739, 8.231, 23.494], [6.895, 0.074, 20.276], [3.48, 1.835, 23.918], [10.485, 0.394, 22.388], [5.231, 4.227, 21.912], [10.485, 5.643, 22.395], [0.346, 5.156, 17.621], [5.24, 8.23, 23.499], [5.585, 10.31, 18.026], [1.206, 0.659, 18.057], [6.986, 0.393, 22.395], [3.506, 5.18, 20.277], [6.984, 1.832, 23.923], [5.397, 2.388, 19.277], [10.488, 9.526, 23.861], [1.736, 6.756, 22.106], [0.261, 8.499, 19.255], [8.889, 4.355, 19.727], [1.734, 1.507, 22.102], [6.772, 8.033, 19.654], [8.732, 2.979, 23.499], [0.208, 7.198, 17.646], [9.871, 10.229, 15.576], [2.696, 3.639, 18.176], [6.815, 1.26, 18.442], [10.406, 5.686, 20.267], [1.732, 2.978, 23.496], [6.991, 9.526, 23.872], [0.209, 3.263, 19.568], [10.207, 0.919, 12.253], [3.487, 7.086, 23.918], [5.311, 4.768, 17.838], [3.529, 0.147, 20.326], [5.201, 4.181, 19.847], [0.796, 1.113, 16.062], [1.614, 4.834, 19.508], [10.484, 1.832, 23.919], [3.486, 5.643, 22.393], [8.737, 6.757, 22.107], [1.778, 9.862, 19.63], [9.954, 1.517, 18.926], [8.735, 1.51, 22.106], [9.826, 3.983, 16.353], [8.216, 2.482, 19.495], [3.49, 9.529, 23.87], [10.489, 7.084, 23.922], [6.756, 2.167, 16.504], [8.59, 9.025, 19.727], [5.243, 9.477, 21.913], [5.236, 1.506, 22.109], [6.942, 5.28, 20.058], [8.739, 8.23, 23.496], [6.985, 5.642, 22.396], [4.047, 2.866, 15.608], [1.67, 8.325, 16.619], [3.485, 0.393, 22.392], [6.975, 4.275, 23.873], [1.742, 9.478, 21.909], [3.311, 8.761, 18.764], [5.232, 2.981, 23.498], [9.559, 2.162, 17.049], [10.496, 0.243, 20.354], [5.184, 9.386, 19.673], [8.726, 4.229, 21.915], [6.99, 7.083, 23.924], [1.732, 4.228, 21.912], [7.001, 6.442, 18.028], [10.478, 4.275, 23.869], [3.481, 4.278, 23.87], [5.215, 7.398, 17.689], [5.728, 9.083, 14.282], [2.167, 0.214, 15.074], [3.798, 4.236, 16.855], [3.922, 8.461, 15.37], [5.208, 4.51, 12.247], [4.68, 0.697, 11.957], [9.012, 9.24, 12.908], [6.877, 6.171, 15.897], [2.195, 6.518, 18.401], [8.591, 10.493, 18.4], [5.735, 4.262, 14.034], [8.728, 7.427, 18.345], [3.419, 7.54, 17.221], [7.288, 8.692, 15.082], [2.206, 8.998, 14.998], [6.642, 1.984, 13.356], [7.279, 5.456, 14.273], [8.599, 4.296, 14.752], [9.683, 7.192, 15.895], [5.725, 2.136, 15.009], [8.275, 4.776, 17.85], [6.75, 5.4, 12.014], [5.22, 0.365, 14.944], [0.798, 8.422, 14.122], [9.519, 8.659, 14.662], [0.875, 3.048, 15.548]]}, "structure_after_r2SCAN": {"cell_angstrom": [10.5, 10.5, 29.0], "elements": "O Si O O Si O O O Si O O O Si Si O O Si O O Si Si Si O O O O O O O Si Si O O Si O Si Si O Si O O O O O O O Si O O Si O Si O Si O Si O O O Si O O O Si O O Si Si O O O O O O Hf O O Hf O Hf O Hf O O Hf O O O O O O Hf O O Hf Hf O O Hf O Hf O O O O O O Hf Hf Hf O Hf O Hf Hf O Hf O O O O Hf O O O Hf Hf O O Hf O O O Hf O O Hf O O O Hf O O O Ta O Ta O Al O O O O O O O Ta O Al O Ta O O Ta O O O O Ta O", "tags": "11101001111001111000000001101101110011010000100011111010011010010000101122212222121121212211212111112211211111222112112211221221122212111222122111111111111111111111111111", "positions_angstrom": [[0.776, 9.175, 11.328], [9.914, 9.955, 11.596], [6.011, 6.184, 8.96], [5.727, 4.44, 7.164], [4.162, 7.239, 11.729], [9.86, 3.636, 5.764], [4.069, 10.345, 7.503], [7.806, 7.652, 10.375], [0.71, 2.055, 11.612], [6.836, 3.717, 9.435], [3.114, 5.63, 15.533], [3.89, 1.062, 5.16], [5.192, 7.603, 5.948], [6.364, 0.831, 12.098], [0.938, 4.808, 9.771], [3.277, 5.694, 8.83], [1.712, 6.062, 9.076], [2.062, 2.992, 5.513], [9.553, 6.292, 5.922], [6.739, 4.906, 8.322], [4.602, 10.347, 5.958], [10.162, 10.208, 6.39], [0.714, 2.523, 7.701], [4.682, 3.587, 5.076], [3.867, 2.398, 7.419], [8.275, 6.72, 12.972], [2.272, 1.99, 12.023], [0.279, 1.008, 5.593], [8.734, 2.049, 8.874], [8.494, 8.663, 9.25], [3.622, 2.554, 5.799], [1.666, 7.292, 10.117], [4.487, 3.224, 11.031], [7.949, 6.39, 11.372], [6.201, 0.14, 6.125], [4.479, 6.776, 8.792], [1.307, 7.677, 11.735], [0.648, 1.63, 10.064], [4.22, 1.172, 8.445], [3.407, 1.128, 9.812], [7.399, 4.626, 5.188], [4.439, 8.884, 5.25], [8.222, 4.952, 7.635], [5.248, 6.187, 5.154], [5.852, 1.409, 8.702], [1.017, 6.368, 7.63], [5.783, 4.693, 5.572], [9.318, 7.638, 8.258], [0.659, 6.172, 12.066], [0.094, 4.972, 11.145], [5.344, 7.588, 12.799], [3.687, 1.867, 11.239], [6.489, 9.798, 12.551], [8.778, 4.847, 6.089], [3.901, 5.681, 11.841], [7.301, 9.563, 6.628], [8.658, 9.953, 5.849], [0.116, 3.533, 11.899], [2.834, 7.98, 12.393], [10.303, 7.266, 7.014], [7.172, 1.37, 10.833], [10.142, 0.188, 7.944], [4.367, 7.405, 7.319], [7.167, 2.113, 9.384], [7.586, 9.566, 8.231], [0.325, 8.695, 6.36], [10.347, 1.604, 8.712], [0.586, 2.57, 6.085], [9.065, 5.386, 10.783], [6.732, 8.081, 6.226], [9.139, 9.838, 10.174], [4.417, 7.696, 10.17], [8.54, 9.174, 21.34], [5.04, 6.451, 21.539], [1.541, 7.925, 22.925], [6.708, -0.239, 19.74], [3.282, 1.529, 23.349], [10.287, 0.088, 21.819], [5.034, 3.921, 21.342], [10.287, 5.337, 21.826], [0.276, 4.861, 17.125], [5.043, 7.924, 22.929], [5.416, 9.927, 17.5], [1.115, 0.408, 17.497], [6.788, 0.087, 21.826], [3.306, 4.912, 19.748], [6.786, 1.526, 23.354], [5.184, 2.095, 18.855], [10.29, 9.22, 23.292], [1.538, 6.45, 21.537], [0.173, 8.22, 18.717], [8.704, 4.018, 19.2], [1.537, 1.201, 21.533], [6.784, 7.747, 19.206], [8.534, 2.673, 22.93], [0.146, 6.908, 17.142], [9.976, 9.845, 15.258], [2.47, 3.254, 17.735], [6.558, 0.936, 18.043], [10.208, 5.384, 19.695], [1.535, 2.672, 22.926], [6.794, 9.22, 23.302], [0.002, 2.935, 19.02], [10.255, 0.921, 12.286], [3.29, 6.781, 23.349], [4.92, 4.401, 17.204], [3.388, -0.16, 19.77], [4.971, 3.93, 19.229], [0.866, 0.849, 15.524], [1.432, 4.48, 19.016], [10.287, 1.526, 23.35], [3.288, 5.337, 21.824], [8.539, 6.451, 21.538], [1.638, 9.64, 19.101], [9.772, 1.219, 18.255], [8.537, 1.204, 21.536], [9.882, 3.754, 15.78], [8.056, 2.166, 18.869], [3.292, 9.223, 23.3], [10.292, 6.778, 23.353], [6.61, 2.061, 16.25], [8.551, 8.806, 19.158], [5.046, 9.171, 21.344], [5.038, 1.2, 21.54], [6.739, 4.981, 19.487], [8.541, 7.924, 22.926], [6.788, 5.336, 21.827], [3.913, 2.613, 15.073], [1.609, 7.961, 16.022], [3.288, 0.087, 21.823], [6.778, 3.969, 23.303], [1.544, 9.172, 21.339], [3.072, 8.496, 18.219], [5.034, 2.675, 22.928], [9.552, 1.914, 16.352], [10.255, -0.046, 19.75], [5.027, 8.928, 19.094], [8.529, 3.923, 21.345], [6.792, 6.777, 23.354], [1.535, 3.922, 21.343], [6.945, 6.25, 17.63], [10.28, 3.969, 23.299], [3.283, 3.972, 23.3], [5.025, 7.097, 17.58], [5.757, 8.946, 14.111], [2.152, -0.141, 14.526], [3.366, 3.939, 16.267], [3.968, 8.248, 15.055], [5.129, 4.498, 11.955], [4.725, 0.967, 12.106], [8.993, 9.2, 12.655], [6.676, 6.09, 15.53], [2.094, 6.186, 17.894], [8.401, 10.236, 17.798], [5.707, 4.08, 13.658], [8.647, 7.276, 17.707], [3.309, 7.213, 16.75], [7.386, 8.588, 14.83], [2.247, 8.628, 14.389], [6.943, 1.755, 13.306], [7.181, 5.346, 13.948], [8.502, 4.166, 14.339], [9.686, 6.789, 15.36], [5.7, 2.003, 14.706], [8.187, 4.598, 17.357], [6.674, 5.416, 11.779], [5.255, 0.194, 14.733], [0.732, 8.107, 13.544], [9.425, 8.375, 14.313], [1.066, 2.883, 15.142]]}, "run_times": ["melt and quench of 2 cells with the learned potential PET-MAD, 64 runs (170 atoms): 2,696 to 5,265 s each on 4 vCPUs (AMD EPYC, Intel Xeon).", "r²SCAN relaxation, 128 runs (170 atoms): 122 to 1,030 s each on 16 vCPUs (AMD EPYC, Intel Xeon).", "HSE06 single point, 4 runs (170 atoms): 577 to 1,175 s each on 16 vCPUs (Intel Xeon)."]}